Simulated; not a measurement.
{"material": "amorphous Ge₅₀Se₂₉Te₂₁", "nominal_atomic_percent": {"Ge": 50.0, "Se": 29.0, "Te": 21.0}, "how_its_cells_were_made": "A learned potential (a NEP) cooled 6 melts of about 100 atoms (starting temperature 1200 K) at 0.7 K/ps, under 0.3 GPa, and another, PET-MAD, annealed them. VASP, in r²SCAN+rVV10 without spin, then relaxed each glass's atoms and volume at 0 K. The melts were cooled under a load, which was chosen to bring six trial glasses near their measured densities. So fast a quench leaves more disorder than a real glass has, and the composition may really crystallise or unmix.", "cell": "Number 5 of 6. One cell's values scatter about the glass's.", "atoms_in_the_cell": {"Ge": 50, "Se": 29, "Te": 21}, "structure": {"method": "A learned potential's quench, last relaxed in r²SCAN+rVV10 by our DFT code.", "cubic_cell_side_angstrom": 14.124, "positions_angstrom": {"Ge": [[12.71, 13.7, 8.4], [4.07, 6.74, 3.47], [2.01, 3.69, 2.61], [9.55, 3.44, 0.62], [13.63, 13.75, 3.17], [10.34, 2.21, 10.36], [9.11, 14.03, 7.32], [13.37, 13.47, 12.44], [7.09, 3.59, 8.36], [5.04, 13.48, 14.07], [12.35, 6.65, 12.33], [9.28, 9.52, 2.79], [12.48, 10.32, 1.34], [4.65, 0.79, 10.59], [9.5, 5.66, 9.93], [6.27, 9.35, 4.22], [2.65, 3.02, 7.38], [12.11, 0.8, 14.05], [7.28, 4.88, 2.84], [1.53, 7.18, 5.9], [6.94, 10.14, 13.35], [9.5, 8.12, 10.74], [9.23, 9.07, 13.27], [11.86, 6.66, 0.59], [13.25, 7.88, 9.01], [12.86, 10.95, 11.74], [6.95, 6.57, 6.61], [3.44, 2.81, 13.78], [2.07, 13.39, 6.5], [3.07, 10.28, 4.84], [8.77, 3.54, 6.43], [5.04, 9.78, 0.81], [3.66, 6.18, 0.57], [6.4, 11.86, 3.87], [11.89, 8.59, 10.94], [5.98, 1.44, 8.66], [6.9, 11.47, 10.27], [12.93, 5.56, 7.89], [11.52, 4.47, 1.78], [10.34, 10.6, 8.29], [0.01, 2.09, 2.37], [11.46, 8.16, 5.63], [1.3, 4.53, 11.48], [1.4, 9.05, 9.64], [3.38, 12.02, 8.28], [3.4, 8.16, 11.38], [9.6, 7.46, 1.09], [1.71, 14.04, 12.5], [4.59, 12.47, 10.42], [5.68, 0.08, 6.63]], "Se": [[1.37, 5.45, 1.13], [12.56, 3.47, 3.65], [2.05, 8.33, 3.63], [11.06, 1.18, 7.32], [3.0, 9.68, 7.9], [7.91, 0.12, 9.43], [2.51, 0.65, 0.53], [13.3, 6.53, 5.39], [7.72, 0.65, 5.53], [8.64, 9.03, 8.65], [10.69, 10.98, 13.94], [0.57, 6.83, 12.08], [9.79, 5.65, 7.53], [8.01, 11.43, 2.02], [2.36, 1.39, 10.65], [7.18, 12.42, 12.68], [9.39, 11.84, 6.5], [3.37, 12.21, 12.5], [4.96, 7.87, 5.61], [13.55, 8.2, 1.26], [0.75, 11.27, 10.22], [5.58, 11.89, 7.18], [12.48, 9.69, 7.45], [13.39, 2.84, 0.13], [8.46, 8.76, 4.93], [6.68, 4.46, 5.23], [7.99, 3.84, 10.58], [6.08, 8.05, 2.11], [4.29, 3.19, 1.98]], "Te": [[7.94, 2.35, 2.29], [5.8, 1.73, 12.75], [9.81, 5.86, 3.41], [1.46, 5.09, 8.71], [11.16, 14.06, 2.15], [2.56, 4.68, 5.08], [0.75, 11.56, 5.24], [10.82, 12.19, 10.26], [11.56, 10.47, 3.81], [2.81, 8.76, 13.95], [3.9, 5.53, 11.91], [5.25, 5.43, 8.39], [4.1, 11.64, 2.4], [0.33, 11.99, 1.13], [3.81, 0.48, 4.9], [6.01, 8.81, 11.15], [13.1, 1.23, 10.51], [9.79, 1.47, 12.96], [8.4, 5.56, 13.69], [11.83, 4.57, 10.72], [0.5, 1.3, 6.85]]}}, "density": {"method": "The volume that VASP's r²SCAN+rVV10 gave after the learned potential's quench.", "known_error": "It was about 4% under the measured density in 32 chalcogenide glasses and films.", "g_per_cm3": 5.07}, "thermal_conductivity": {"method": "Calculated by the harmonic theory of Allen and Feldman, in r²SCAN+rVV10 without spin, by our plane-wave PAW DFT code. That relaxed the cell's atoms again at its volume, to 0.003 eV/Å, and found its force constants by perturbation theory, at 300 eV and Γ. They were interpolated to 4×4×4 wavevectors. The long-ranged forces of the Born charges are left out in this cell, where the filled and empty levels at that k-point, which may be a defect's, lie within 0.5 eV, and the levels there are smeared by 0.05 eV. A mode's diffusivity sums its couplings to the others by the heat flux, and we gave that sum's delta function a Gaussian's standard deviation of 0.38 meV, which is four spacings of the lower half of the modes. The modes have Bose–Einstein statistics, and the structure is frozen at every temperature. Anharmonicity, the long free paths of sound waves, any electrons' heat and a film's interfaces are left out.", "known_error": "It usually reads low, and it failed its check on changes. For about 35 chalcogenide glasses and films at room temperature, it gave a median of about 0.75 of the measured value, and 0.6 to 1.15 for eight in ten. Most bulk selenides read about 0.7, as did Ge₂Sb₂Te₅, the best-measured film, while one laboratory's films and two Te-rich glasses mostly read high. It followed the changes among bulk Ge–Ga–Se glasses, but among like tellurides it did worse than assuming none. Other temperatures are unchecked, and many such glasses soften or crystallise below 600 K.", "at_300_k_w_per_m_k": 0.166, "along_x_y_and_z_at_300_k_w_per_m_k": [0.17, 0.171, 0.157], "by_temperature_w_per_m_k": {"100 K": 0.151, "150 K": 0.16, "200 K": 0.164, "250 K": 0.165, "300 K": 0.166, "400 K": 0.167, "500 K": 0.168, "600 K": 0.168}}, "run_times": ["r²SCAN+rVV10 relaxation, perturbation theory and Allen–Feldman sums in our DFT code (100 atoms): 841 s on 16 vCPUs (AMD EPYC)."]}